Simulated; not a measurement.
{"step": "MoO2Br2* → MoOBr2* + O*", "covered_by": "O*, 7 in the cell, or 6.2 a nm²", "face": "Mo(110)", "about": "Part of a network of reactions for the thermal atomic layer deposition of Mo on itself. The slab was cut from the crystal at rev-vdW-DF2's lattice (a = 3.149 Å), and is 6.7 Å thick, with its lowest 50% of atoms held. In rev-vdW-DF2's tests of this slab with Cl, CO and an adatom, a finer k-mesh than the energies' moved an energy of adsorption by up to 0.03 eV (1.5%), a wider cell (where the site was the same) by 0.02 eV (0.8%), and more held layers by 0.02 eV (0.9%), where the percentages are of those energies' mean size. ", "method": "Plane-wave PAW DFT in our DFT code. rev-vdW-DF2 made the structures and vibrations, from starts that learned potentials proposed, and r²SCAN+rVV10, optB88-vdW and RPBE are single points on those structures. optB88-vdW is close kin to rev-vdW-DF2, so their agreement shows little. RPBE has no dispersion, so it binds large fragments too weakly, to the slab and to each other. A star marks what is adsorbed. Energies are electronic, with no zero-point energy unless they say so. PET-MAD ran with D3 dispersion. The slab is Mo64, with its lowest 32 atoms held, in a cell of 1.12 nm² by 22.5 Å, with a dipole correction. Its k-mesh is 2×2 shifted for structures and 3×3 for energies, which are extrapolated from a Gaussian smearing of 0.2 eV. Each energy had a search for lower electronic states. rev-vdW-DF2's also tested for a magnet, and the other methods have spin only where it found one. In a bond or a structure the slab's atoms are marked (s) and the layer's (l), and z is from the slab's highest atom under the layer alone. Atoms count as bonded within 1.22 times the sum of their covalent radii plus 0.1 Å, and hollows of different stacking aren't told apart. Wavenumbers are with the slab held still, so by the reduced mass the stretch of a bond to one of its atoms is too low, by up to about half where that atom is much the lighter. The layer is held still too, so the stretch of a heavy atom's bond to one of its light atoms can be several times too low. The layer's copies are spectators, and whatever the equation names is added to them. Every structure has that same count, which stay whole on the slab but are arranged anew, and its energy is taken against the layer alone, as its own search arranged it, which needn't be the lowest way. What is added can squeeze the spectators into the rest of a small cell, which can cost more than on a wide face at this coverage. Only a metal atom that is added, bare or in a complex, may bond to spectators, and not if one of its ligands is their like. Any other bond to one counts as another species, and so as another step. Whether such a layer would form, or last at a process's temperature, isn't tested here. Each reactant and product is at its lowest found, in a cell of its own with the whole layer. But MoO2Br2* was sought by landing the free molecule, so a lower form may lie behind a barrier. A path may pass through such a form, and the values still count from the given one.", "the_layer_alone_in_rev-vdW-DF2": {"copies_by_their_bonds": {"O to 3 Mo": 7}}, "search": "The learned potential PET-MAD began 18 scans and 40 guesses with the bonds half made, tried tops in 64 further arrangements of the spectators, and refined the lowest. DFT tried 3 of its lowest paths, and a lower one may exist. Moves between sites, of the spectators too, are taken to be faster than the step.", "known_errors": ["Against 15 barriers of small molecules on Ru, Rh, Ir and NiAl, derived from measurements (three are those of functionals that match molecular beams, one of them RPBE), the mean absolute error was 0.41 eV (46% of the mean size) in rev-vdW-DF2, 0.50 (55%) in r²SCAN+rVV10, 0.35 (39%) in optB88-vdW and 0.16 (18%) in RPBE. On average rev-vdW-DF2 put the 7 from the gas 0.56 eV (77%) too low, the 5 splittings on the surface 0.29 eV (31%) too low and the 3 recombinations 0.28 eV (22%) too high. In rev-vdW-DF2, 29 differences between them of over 0.2 eV (0.87 on average) were 58% off, and 86% had the right sign. So rev-vdW-DF2 missed our pass mark (0.2 eV and 25%, with differences under 50% off and 85% right in sign). RPBE met it. Trends between faces are barely tested. No measured case had a halogen, a precursor or a large ligand, or was on Mo or a silicide.", "In all 26 whole reactions that were checked against tabulated enthalpies (of metal halides, carbonyls and RuO₄), all four methods put the way from the gaseous precursor to the film too far uphill, by a mean 1.6 to 1.9 eV a molecule (47% to 57% of the mean size). Their spread doesn't show this error, and how it's shared among the steps is unknown.", "That check is of clean faces. Among spectators only two values were checked, water's binding among O on Ru and CO's barrier to burning among O on Rh (with 0.44 of a layer, against the measured 0.5), and the mean absolute error was 0.18 eV (20% of the mean size) in rev-vdW-DF2, 0.33 (37%) in r²SCAN+rVV10, 0.18 (21%) in optB88-vdW and 0.27 (30%) in RPBE. These are too few for a pass.", "A lower arrangement may exist. A fragment that is no step's reactant has seldom had such a start.", "Of 161 random states and tops on covered faces, a search twice as long from another seed found one lower by over 0.1 eV for 29 (18%), by 1.12 eV at most, and only a higher one for 25. It found one for 1 of the 2 that had none.", "In 14 random cases with no spin in the narrower cells, VASP's r²SCAN+rVV10 gave the saddles' heights over their two ends within 0.008 eV of this program's on average (1.0% of their mean size), and 0.04 eV at worst."], "outcome": "The top is a saddle that was converged on DFT's forces, with a negative curvature along its mode. DFT relaxations from its two sides gave the structures before and after it. Those could stop at 0.05 eV/Å, so either may be a shelf and no true minimum.", "top_above_the_reactants_eV": {"covered": {"rev-vdW-DF2": 0.52, "r²SCAN+rVV10": 0.59, "optB88-vdW": 0.51, "RPBE": 0.45, "range": "0.14 eV, 27% of their mean size (0.08 eV without RPBE)"}, "clean": {"rev-vdW-DF2": 0.36, "r²SCAN+rVV10": 0.34, "optB88-vdW": 0.34, "RPBE": 0.33}}, "top_above_the_free_molecule_eV": {"covered": {"rev-vdW-DF2": -3.68, "r²SCAN+rVV10": -4.21, "optB88-vdW": -3.57, "RPBE": -1.41, "range": "2.80 eV, 87% of their mean size (0.64 eV without RPBE)", "signs": "agree"}, "clean": {"rev-vdW-DF2": -5.08, "r²SCAN+rVV10": -5.71, "optB88-vdW": -5.03, "RPBE": -2.97}}, "rise_of_the_top_from_the_clean_face_eV": {"rev-vdW-DF2": 1.4, "r²SCAN+rVV10": 1.5, "optB88-vdW": 1.46, "RPBE": 1.57, "range": "0.17 eV, 11% of their mean size (0.10 eV without RPBE)", "signs": "agree"}, "entrance": "PET-MAD pressed the molecule through the layer onto the slab and lifted it off in several ways, and DFT relaxed only the highest point of the lowest one or two, with the height of its centre held and springs that keep its bonds from stretching far, which can raise it. A point whose layer then moved by over 0.8 Å is passed over, so the easiest way in may be lower. It lay 4.5 Å from the slab, and at -0.21 eV against the free molecule in rev-vdW-DF2. So no clear barrier over the gas was seen, but the potential may hide one further in.", "rates": {"about": "By transition-state theory, at kT/h over the highest in free energy of the top and the two sides, with no tunnelling, diffusion or count of equivalent paths. Where two fragments meet, a constant is per site, and is to be multiplied by both coverages. The adsorbate's atoms vibrate harmonically on a rigid slab, with imaginary modes and those under 50 cm⁻¹ raised to that, which understates the entropy of what is loosely bound. They leave out the layer's own vibrations and the entropy of its arrangements. The products apart have no energy here, so no rise to them is counted.", "°C": [200, 300, 400], "forward": {"rev-vdW-DF2_zero_point_change_to_the_top_eV": -0.02, "rev-vdW-DF2_prefactor_over_the_top_at_300_°C_per_s": "3.3e+12", "log10_rate_constant_per_s": {"rev-vdW-DF2": [7.1, 8.1, 8.8], "r²SCAN+rVV10": [6.4, 7.5, 8.3], "optB88-vdW": [7.3, 8.2, 8.9], "RPBE": [7.9, 8.8, 9.3], "range": [1.5, 1.3, 1.0], "range_without_RPBE": [0.9, 0.7, 0.6]}}, "from_the_gas": {"about": "Of an ideal gas that is trapped at every collision, and then either leaves or takes this step, on 15 sites a nm². It assumes a free way to where the path begins, which may be a ready hole in the layer, so the real chance may be orders of magnitude lower.", "collisions_per_site_and_s_at_10_Pa": [4800.0, 4300.0, 4000.0], "log10_chance_per_collision_if_the_way_in_is_free": {"rev-vdW-DF2": [0.0, 0.0, 0.0], "r²SCAN+rVV10": [0.0, 0.0, 0.0], "optB88-vdW": [0.0, 0.0, 0.0], "RPBE": [0.0, 0.0, 0.0], "range": [0.0, 0.0, 0.0], "range_without_RPBE": [0.0, 0.0, 0.0]}}}, "in_rev-vdW-DF2": {"apart": {"MoO2Br2*": "Mo to 4 Mo; Br to 2 Mo (×2); O to 3 Mo (×2)", "O*": "O to 3 Mo"}, "along_the_path": {"before": {"eV_against_the_top_on_the_structures_mesh": -0.07, "parting_Mo1–O5_Å": 2.23, "bonded": "Mo to 5 Mo; Br to 3 Mo; Br to 1 Mo; O to 2 Mo; O to 3 Mo"}, "top": {"eV_against_the_top_on_the_structures_mesh": 0.0, "parting_Mo1–O5_Å": 2.72, "bonded": "Mo to 4 Mo; Br to 3 Mo; Br to 1 Mo; O to 2 Mo; O to 3 Mo"}, "after": {"eV_against_the_top_on_the_structures_mesh": -0.2, "parting_Mo1–O5_Å": 3.35, "bonded": "Mo to 4 Mo; Br to 3 Mo; Br to 1 Mo; O to 2 Mo; O to 3 Mo"}}, "at_the_top": {"bonds_to_the_slab_Å": {"Mo1–Mo(s)": [2.39, 2.77, 2.79, 3.1], "Br2–Mo(s)": [2.73, 2.87, 3.02], "Br3–Mo(s)": [2.67], "O4–Mo(s)": [2.1, 2.13], "O5–Mo(s)": [2.06, 2.1, 2.14]}, "own_bonds_Å": {"Mo1–Br2": 2.75, "Mo1–Br3": 2.53, "Mo1–O4": 1.96}, "bader_charge_e": -2.13, "bader_charges_e": {"Mo1": 0.86, "Br2": -0.45, "Br3": -0.42, "O4": -1.03, "O5": -1.09}, "work_function_eV": {"the_layer_alone": 5.21, "with_it": 5.08}, "wavenumbers_cm-1": "56i 46 73 97 109 118 163 203 207 235 310 360 386 441 548", "to_the_nearest_spectators_Å": ["O5–O(l) 2.83", "Br2–O(l) 3.04", "O4–O(l) 3.22"], "structure_Å": "Mo1 0.00 0.00 1.85; Br2 -0.71 -2.63 2.28; Br3 2.28 -0.77 2.62; O4 -0.01 1.94 1.59; O5 -2.59 0.48 1.20; Mo(s) -0.44 -1.18 -0.18; Mo(s) -1.31 1.59 -0.03; Mo(s) 2.24 -1.03 -0.04; Mo(s) 1.43 1.56 0.06; Mo(s) -2.37 -3.63 -0.03; Mo(s) 0.48 -3.65 0.04; Mo(s) -3.08 -1.09 -0.04; Mo(s) -4.03 1.53 0.00; O(l) -5.42 0.53 1.12; O(l) 0.15 -5.32 1.16; O(l) -0.79 5.03 1.15"}}, "doubts": ["Some of these results are doubtful; see the notes after them."], "notes_on_the_results": {"doubts": ["On PET-MAD 14 of 56 starts of MoO2Br2* broke up, so it may split where it reaches the slab, as most of those starts put it in a ready hole in the layer. Its state is only the lowest that stayed whole.", "On PET-MAD 97 of 112 starts of MoO2Br2* on the clean face broke up, so it may split as it lands. Its state is only the lowest that stayed whole."]}, "run_times": ["a search for a fragment's layers with the learned potential PET-MAD (89 atoms): 1,288 s on 16 vCPUs (AMD EPYC).", "anneals by molecular dynamics, and relaxations with a learned potential, and not DFT (71 atoms): 128 s on one shared H100.", "relaxations with a learned potential, and not DFT (71 atoms): 1 s on one shared H100.", "rev-vdW-DF2 relaxation of a slab in our DFT code, 5 runs (71 atoms): 40 to 100 s each on 16 vCPUs (AMD EPYC, Intel Xeon).", "rev-vdW-DF2 single point on a slab in our DFT code, with a search for lower electronic states, 3 runs (71 to 76 atoms): 17 to 684 s each on 16 vCPUs (AMD EPYC, Intel Xeon).", "a search for a fragment's poses with the learned potential PET-MAD (69 atoms): 492 s on 16 vCPUs (AMD EPYC).", "a search for a step's saddles with the learned potential PET-MAD, 2 runs (69 to 76 atoms): 566 to 865 s each on 16 vCPUs (AMD EPYC).", "a search for a fragment's poses among spectators with the learned potential PET-MAD (76 atoms): 382 s on 16 vCPUs (AMD EPYC).", "rev-vdW-DF2 search for a saddle and its ends in our DFT code, with the learned potential PET-MAD choosing the steps (76 atoms): 922 s on 16 vCPUs (AMD EPYC).", "r²SCAN+rVV10 single point on a slab in our DFT code, with a search for lower electronic states, 2 runs (71 to 76 atoms): 104 to 243 s each on 16 vCPUs (AMD EPYC).", "optB88-vdW single point on a slab in our DFT code, with a search for lower electronic states, 2 runs (71 to 76 atoms): 47 to 49 s each on 16 vCPUs (AMD EPYC).", "RPBE single point on a slab in our DFT code, with a search for lower electronic states, 2 runs (71 to 76 atoms): 34 to 103 s each on 16 vCPUs (AMD EPYC, Intel Xeon).", "rev-vdW-DF2 force constants of an adsorbate by finite differences in our DFT code (76 atoms): 964 s on 16 vCPUs (Intel Xeon)."]}